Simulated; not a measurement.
{"film": "amorphous In–Ga–Sn–Zn oxide (In:Ga:Sn:Zn = 2:1:1:2)", "defect": "one added H", "series": "Added H atoms in amorphous In–Ga–Sn–Zn oxide (In:Ga:Sn:Zn = 2:1:1:2), from site to site", "method": "Plane-wave PAW DFT in our DFT code, at the one k-point (¼, ¼, ¼) and at the film's own fixed lattice. r²SCAN found the structures, with the middle of a smooth cutoff at 330 eV in the searches and then at 540 eV. HSE06, DD-PBE0 and HISS are single points at those structures, at 510 eV. DD-PBE0 has 1/ε∞ = 0.259 of exact exchange, by the film's calculated ε∞, and HISS is a double range-separated hybrid. An even number of electrons was relaxed without spin, and then tested for a lower magnetic state in r²SCAN, but in the hybrids only at saddles with a narrow gap. \"HSE06, relaxed\" is no single point, but has each structure converged again in HSE06. At each charge DFT relaxed starting structures about the site, and for a full shell that stayed there a learned potential proposed more. The lowest form at the site was taken, which needn't be the lowest in the cell. Where hops were searched, it then settled, step by step, into any lower minimum that it reaches with its electrons kept, either over less than 0.2 eV or, if that minimum is no hop away, by a way no higher than its lowest hop. Values are for the settled form unless they say otherwise. H was searched throughout one sphere, of radius 3.5 Å about an O, so its forms lie at different places. At +1 it's a hydroxyl. At −1 it was searched as H⁻ on metal, and separately as a hydroxyl beside two electrons that metals trap within 4.2 Å of the H, and a level takes the lower of those in each method unless it says otherwise. That second search mostly began by drawing two metals together as the O between them made way, or by making room for a lone pair on any Sn, Sb or Ge. It had no learned potential, hops or settling, so how fast its form arises is unknown, and charge 0 wasn't started from it. A formation energy has the Fermi level at the conduction edge, counts O from ½O₂ and H from ½H₂ at rest, and has Kumagai and Oba's correction for a charge's images. A level (q/q′) is the Fermi level at which those charges tie. Levels are counted from the same method's conduction edge in the perfect cell, with its atoms at rest, so a negative one is in the gap and a positive one in the band. That edge is at Γ, from a 2×2×2 mesh. Electrons that spread over more than a quarter of the atoms are the band's, and give no value. Atoms' shares and charges, lengths and harmonic wavenumbers are r²SCAN's. A free energy adds the ideal gas and three modes for each atom that comes or goes, and no other change in the film's vibrations or edges. To see whether the glass itself had relaxed, each full shell's form was undone, with any missing O put back in the best of up to 25 holes. A form one hop away wasn't, and may include such a gain. It's the end of one of the lowest few hops, and others may end lower. A metal counts as bonded to O and to H within 2.65 and 2.45 Å for In, 2.35 and 2.2 Å for Ga, 2.6 and 2.35 Å for Sn and 2.5 and 2.25 Å for Zn. A bond to O is broken or made if it passes that by 0.15 Å on both sides. Coordinates are in Å from the O, the vacant site, the H or the middle of two H.", "film's_making": "The film is modelled by 6 cubic and periodic cells of 145 atoms, with no surface and no hydrogen of their own. They're fully oxidised (In at +3, Ga at +3, Sn at +4, Zn at +2), so no cation dopes them, and they have no carriers. A learned potential cooled each from a melt, at 30 K/ps from 1,900 to 700 K, at no pressure. Its cations began mixed at random, and cells so small can't show whether they would separate. 1 more of this film's cells was dropped for beginning to crystallise. r²SCAN relaxed the cells to zero pressure, though a cube keeps a shear stress, mostly of 1 to 2 GPa, and aged them: it put a vacancy (neutral, and +2) or a proton at each O, or a hydride beside each metal atom, relaxed, undid that and relaxed again, and kept forms that were over 0.04 eV lower with no O–O or metal–metal bond. A wider search can still find lower ones. A sputtered or ALD film isn't made so, and its structure may differ.", "known_errors": "A random sample of defects was repeated, across some tens of amorphous oxides of In or Sn with various other cations. At the same structures, 34 r²SCAN levels differed in VASP by 0.03 eV, and 70 formation energies by 0.05 (root mean squares; 2 and 4% of the gap). From each method's conduction edge, 136 levels lay on average 0.53 eV higher in r²SCAN than in the RPA with G₀W₀'s edge, and 0.38 higher in HSE06 (20 and 14% of G₀W₀'s gap). DD-PBE0's and HISS's differed from the RPA's by 2 and 4% of it (root mean squares), though their gaps are 19 and 23% wider. None of those was a one-electron level, or that of a hydroxyl's own search. At 16 sites in ten oxides with other cations than In, Ga and Zn, about 50% more starts were added to r²SCAN's search for a hydroxyl at −1. Fourteen kept their energy within 0.05 eV. One came out 0.09 eV higher, and one 0.74 lower, which lowers its level by about a third of r²SCAN's gap. The following tests are of the same methods in amorphous In–Ga–Zn oxides. At 34 sites r²SCAN's search was repeated with twice the effort and another seed. Of their 60 forms, 49 kept their energy within 0.05 eV. Seven came out lower, by up to 0.4 eV (about 30% of r²SCAN's gap), and four higher, by up to 0.75. Forms in five compositions were relaxed again in cells eight times as large, in r²SCAN at the lower cutoff and with no new search. Some bare vacancies then gave their electrons to the band, and fell by 0.4 to 1.5 eV (30% of r²SCAN's gap or more), so the small cell can hold forms that a film wouldn't. They were all three neutral ones whose filled level lay within 0.3 eV of the conduction edge, three of 13 from there to 0.7, and seven of nine at +1 within 0.6, but none of 13 deeper forms. With electrons kept at the defect, 39 levels moved by 0.05 eV (root mean square; 4% of that gap), and 81 formation energies by 0.06, but 20 others, in which more than five atoms move over 0.5 Å, by 0.18 (15%). Those tests were made before the hydroxyl was searched at −1. With about twice the starts its energy stayed within 0.05 eV at 17 of 24 sites, fell at six, by up to 0.3 eV (about 25% of r²SCAN's gap), and rose at one, by 0.4. A site then also starts from the whole cell's other minima, which lowered about one in eight, by a median of 0.3 eV and up to 1.2. Others may be missed by as much. In cells eight times as large, 20 forms with two electrons trapped beside one H were relaxed again too. Five of the nine whose filled level lay over r²SCAN's conduction edge or within 0.3 eV of it gave them to the band, but none of 11 deeper ones. With their electrons kept, their levels moved by 0.05 eV (root mean square; 3% of r²SCAN's gap). With the hydroxyl, 13 r²SCAN levels differed in VASP by 0.02 eV (2% of the gap), and 11 lay on average 0.57 eV over the RPA's, HSE06's 0.36 over, DD-PBE0's 0.04 under and HISS's 0.06 over (19, 12, 1 and 2% of G₀W₀'s gap). The correction for images puts its whole charge at the H, which by a model of two point charges lowers its level by about 0.02 eV.", "lab_check": "Nothing that this method gives for defects in this film has been checked against measurements. Against six measured amorphous oxides with Sn or Mg, HSE06's gaps were on average 31% too narrow, and HISS's and DD-PBE0's 12 and 15% off (root mean squares). What follows is of the same method in oxides of In, Ga and Zn alone. We found no measured thermodynamic level or formation energy of this defect in an amorphous film, so those and their trends with composition are unchecked. r²SCAN and HSE06 make H a shallow donor in crystalline ZnO, In₂O₃ and β-Ga₂O₃, as H or muonium is observed to be, while DD-PBE0 and HISS put its (+1/−1) level 0.3 eV under β-Ga₂O₃'s conduction edge. In dense amorphous InGaZnO₄ each method makes the lowest H⁺ stabler than the lowest H⁻ up to the conduction edge, in all eight cells, and in HSE06 no neutral atom was stable at any of 58 sites, as measured carriers and muons imply. A hydroxyl beside two trapped electrons, which was searched after that check, is stabler than the cell's lowest H⁺ at the edge in one of them in DD-PBE0 and HISS, and in none in r²SCAN or HSE06. With no bar set, H⁻'s filled level there (at the 50 or so sites where it stood out from the valence band) was on average 27% shallower in HSE06 than a measured state that grows with H but may be OH's, and 3 to 6% deeper in HISS and DD-PBE0. Five of hydrogen's harmonic wavenumbers in crystalline ZnO and In₂O₃ were 5.3% from measured ones in r²SCAN (root mean square, with the stretches' anharmonicity taken out), which just misses our bar of 5%. HSE06's gap of amorphous InGaZnO₄ is 21% under measured ones, and DD-PBE0's and HISS's are 8 to 9% over.", "cell": {"atoms": "In20 Ga10 Sn10 Zn20 O85", "side_Å": 12.19, "film's_density_g/cm³": 6.36}, "site": "cell 3, site 115, an O that was chosen at random, apart from its cell's others", "cell's_gap_eV": {"r²SCAN": 1.31, "HSE06": 2.4, "DD-PBE0": 3.19, "HISS": 3.33, "HSE06, relaxed": 2.49}, "calculated_static_permittivity_in_the_correction": 14.9, "charges": [{"charge": "+1", "starting_structures": "58, of which 12 went to another place or bonding", "hydrogen_is": "a hydroxyl", "hydrogen": [{"nearest_O_Å": 0.974, "next_O_Å": 1.83, "between_those_O_Å": 2.7, "nearest_O's_metals": "Ga at 1.94 Å (6 O), In at 2.16 Å (5 O)", "Bader_charge_e": 0.6}], "from_the_chosen_site_Å": 2.89, "film's_change": {"furthest_move": "Zn by 0.79 Å", "move_over_0.5_Å": "1 Zn", "bonds_broken": "1 Zn–O", "bonds_made": "1 In–O and 1 Zn–O"}, "atoms_within_3.5_Å_xyz": "H 0.00 0.00 0.00; O 0.13 0.90 0.35; O -1.07 -1.17 -0.91; Zn -2.51 -0.18 0.22; Ga 0.42 2.32 -0.94; Ga -1.17 0.13 -2.32; In 1.31 1.04 2.15; O 2.25 -1.46 -1.03; O -0.04 1.46 -2.56; O 0.93 -1.31 2.49; Zn 0.32 -2.75 -1.17; Zn 2.13 -1.94 0.93; Ga 2.97 0.24 -0.84; O -2.64 0.98 -1.52; O 2.30 1.84 -1.34; O 3.05 0.43 1.01; O -0.54 1.03 3.23; O 0.76 -3.33 0.63", "H's_wavenumbers_cm⁻¹": [3522, 1022, 694], "formation_energy_eV": {"r²SCAN": -0.99, "HSE06": -0.81, "DD-PBE0": -0.47, "HISS": -0.42, "HSE06, relaxed": -0.79}, "of_which_the_images'_correction_in_r²SCAN_eV": 0.1, "to_add_for_a_free_energy_eV": {"for its H, against 0.05 bar of H₂": {"100 °C": 0.44}}}, {"charge": "0", "searched_without": "any start from the hydroxyl beside trapped electrons, which with one electron may be a form too, and the lowest", "starting_structures": "2, of which 1 trapped their charge elsewhere in the film and 1 gave electrons to the conduction band", "no_form": "r²SCAN found none here, and the hybrids weren't tried."}, {"charge": "−1", "searched_as": "H⁻ on metal", "starting_structures": "45, of which 4 went to another place or bonding and 10 gave electrons to the conduction band", "hydrogen_is": "H on metal", "hydrogen": [{"nearest_O_Å": 2.581, "its_metals": "Ga at 1.55 Å (3 O)", "Bader_charge_e": -0.38}], "from_the_chosen_site_Å": 2.67, "film's_change": {"furthest_move": "Ga by 0.91 Å", "move_over_0.5_Å": "1 Ga", "bonds_broken": "2 Ga–O"}, "atoms_within_3.5_Å_xyz": "H 0.00 0.00 0.00; Ga -1.09 1.02 0.42; Zn -0.40 -1.46 1.95; O 1.28 1.92 -1.16; O 0.67 -2.49 0.68; O -1.69 0.15 2.11; O 1.66 -0.13 2.18; Zn 0.51 -2.39 -1.32; O -2.75 0.42 -0.27; O -1.46 -1.94 -1.54; O 2.63 -0.83 -0.90; O -0.83 2.82 0.39; O -1.36 1.65 -2.36; Zn -2.43 -0.04 -2.12; In 2.62 -1.72 1.03; Ga 0.50 1.78 -2.78; In 3.16 1.23 -0.83", "H's_wavenumbers_cm⁻¹": [1950, 704, 620], "highest_filled_Kohn–Sham_level_with_over_8%_on_H,_where_near_or_over_the_valence_edge_eV": {"HSE06": -2.21, "DD-PBE0": -2.99, "HISS": -3.0, "HSE06, relaxed": -2.28}, "formation_energy_eV": {"r²SCAN": 1.27, "HSE06": 1.21, "DD-PBE0": 0.86, "HISS": 0.82, "HSE06, relaxed": 1.17}, "of_which_the_images'_correction_in_r²SCAN_eV": 0.1, "to_add_for_a_free_energy_eV": {"for its H, against 0.05 bar of H₂": {"100 °C": 0.32, "250 °C": 0.44}}}, {"charge": "−1", "searched_as": "a hydroxyl beside two trapped electrons", "starting_structures": "107, of which 54 gave electrons to the conduction band, 16 went to another place or bonding and 9 trapped their charge elsewhere in the film", "hydrogen_is": "a hydroxyl", "hydrogen": [{"nearest_O_Å": 0.971, "next_O_Å": 1.88, "between_those_O_Å": 2.81, "nearest_O's_metals": "Ga at 1.91 Å (5 O), Zn at 2.13 Å (6 O)", "Bader_charge_e": 0.61}], "trapped_electrons": {"of_the_highest_filled_level": "Sn with 4 O has 34% (and gains 0.98 e)"}, "from_the_chosen_site_Å": 2.77, "film's_change": {"furthest_move": "O by 3.13 Å", "move_over_0.5_Å": "1 O and 1 Ga", "bonds_broken": "2 Ga–O, 1 Sn–O and 2 Zn–O", "bonds_made": "1 In–O, 2 Ga–O and 2 Zn–O"}, "atoms_within_3.5_Å_xyz": "H 0.00 0.00 0.00; O -0.74 -0.47 0.41; O 0.90 1.37 -0.93; Ga -2.06 0.77 1.03; O 2.25 -1.34 -0.55; O -1.21 2.36 0.79; Zn -0.70 -1.79 2.08; O 1.30 -0.67 2.50; In 2.81 0.69 -0.41; Zn 0.10 -2.94 -1.03; O 0.34 -3.08 0.94; Ga 0.89 1.51 -2.77; O -3.36 -0.22 0.06; In 0.63 3.34 -0.17; Zn -2.88 -0.87 -1.66; Ga 1.87 1.06 2.72; O -2.30 -0.45 2.56; In 2.25 -2.27 1.35; O -1.90 -2.63 -1.25; O 0.26 0.00 -3.47", "H's_wavenumbers_cm⁻¹": [3602, 897, 668], "trapped_electrons'_Kohn–Sham_level_eV": {"r²SCAN": -0.38, "HSE06": -0.97, "DD-PBE0": -1.69, "HISS": -1.49, "HSE06, relaxed": -1.04}, "formation_energy_eV": {"r²SCAN": 0.73, "HSE06": 0.56, "DD-PBE0": 0.23, "HISS": 0.39, "HSE06, relaxed": 0.53}, "of_which_the_images'_correction_in_r²SCAN_eV": 0.09, "to_add_for_a_free_energy_eV": {"for its H, against 0.05 bar of H₂": {"100 °C": 0.44}}, "relaxed_at_+1,_in_r²SCAN_at_the_lower_cutoff": {"over_the_form_given_at_+1_eV": 1.64, "film's_furthest_atom_from_its_first_place_Å": 3.16}}], "level_(+1/−1)_from_the_conduction_edge_eV": {"r²SCAN": 0.86, "HSE06": 0.69, "DD-PBE0": 0.35, "HISS": 0.4, "HSE06, relaxed": 0.66}, "that_level_with_each_form_at_−1_eV": {"searched as H⁻ on metal": {"r²SCAN": 1.13, "HSE06": 1.01, "DD-PBE0": 0.67, "HISS": 0.62, "HSE06, relaxed": 0.98}, "searched as a hydroxyl beside two trapped electrons": {"r²SCAN": 0.86, "HSE06": 0.69, "DD-PBE0": 0.35, "HISS": 0.4, "HSE06, relaxed": 0.66}}, "stable_charge_at_the_conduction_edge,_before_any_hop": {"r²SCAN": "+1", "HSE06": "+1", "DD-PBE0": "+1", "HISS": "+1", "HSE06, relaxed": "+1"}, "those_methods_agree_on_it": true, "notes": ["In the second form at −1, a start whose charge was trapped further off, and so doesn't count as this defect's, lay 0.4 eV lower in the search.", "In the second form at −1, the film doesn't go back once the defect is undone, but in r²SCAN stays 2.58 eV over where it began."], "note_on_the_runs": "A run of rough relaxations has up to four, with the time of all and the steps of the longest.", "run_times": ["rough r²SCAN relaxations of a search, in our DFT code, 61 runs (145 to 146 atoms): 57 to 1,698 s each on 4 vCPUs (AMD EPYC, Intel Xeon).", "relaxations with a learned potential, and not DFT, 2 runs (146 atoms): 8 s each on one shared H100.", "r²SCAN relaxation and single point, in our DFT code, 5 runs (145 to 146 atoms): 109 to 661 s each on 8 vCPUs (AMD EPYC, Intel Xeon).", "single points in HSE06, DD-PBE0, HISS, with the search for lower states, in our DFT code, 4 runs (145 to 146 atoms): 40 to 52 s each on one H100.", "HSE06 relaxation and single point, in our DFT code, 4 runs (145 to 146 atoms): 21 to 30 s each on one H100.", "r²SCAN force constants by finite differences, in our DFT code, 3 runs (146 atoms): 283 to 773 s each on 8 vCPUs (AMD EPYC, Intel Xeon).", "the molecule H₂ in each method, in our DFT code (2 atoms): 61 s on one H200.", "single points in r²SCAN, HSE06, DD-PBE0, HISS, with the search for lower states, in our DFT code (145 atoms): 113 s on one H100.", "single points in HSE06, with the search for lower states, in our DFT code (145 atoms): 32 s on one H100."]}